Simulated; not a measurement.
{"material": "monolayer PtSe₂ on RhTe₂", "family": "contacts to monolayer semiconductors", "design": {"channel": "PtSe2", "contact": "RhTe2", "face": null}, "system": "monolayer PtSe₂ on RhTe₂", "channel": "PtSe₂", "contact": "RhTe₂", "contact_structure": "1T", "contact_face": "(0001)", "method": "One unstrained sheet on a slab of the contact, relaxed in r²SCAN+rVV10 by our DFT code, with 0.1 eV of Gaussian smearing, from a structure that the learned potential PET-MAD had chosen and relaxed. The free sheet's HSE06 band edges, with spin–orbit shifts from r²SCAN in VASP, are placed by the electrostatic potential at the sheet's innermost atoms. The values are the cells' weighted mean.", "check_against_measurements": {"summary": "Against published spectra of 18 monolayers on clean conductors (such as those of Bruix et al.), hole barriers were 0.20 eV off (root mean square, and 0.64 at worst), and the change from one channel to another 0.13 eV off, while three monolayer transistors' electron barriers (Xing et al. and Liu et al.) were 0.16 to 0.63 eV under the calculated ones. The change from one contact to another is much less sure: in those spectra it was 0.23 eV off, no better than predicting no change (0.20), and in devices, mostly of thicker flakes that were calculated as one sheet, it was 0.34 eV off against 0.42, a gain that rests on one laboratory's series, with only 5 of 14 large calculated changes measured at half their size or more. One more measured contact gave no result, as its relaxation didn't settle. A later comparison, with one spectrum each of MoSSe, WSSe, PtTe₂, phosphorene, arsenene and PbI₂ (such as that of Sakano et al.), was worse: their hole barriers were 0.38 eV off (0.73 for phosphorene), and a change of channel 0.41 eV, against 0.73 for predicting none. Beyond those, only the dichalcogenides of Mo and W, PtSe₂, InSe and GaSe were compared. The other properties, the metallic compounds and most of the other contacts weren't.", "properties": {"electron barrier": {"bar": "missed, with an error of 0.23 eV in a change of contact in spectra, against 0.20 for predicting no change, though it met the bar in devices and, over all the spectra, for a change of channel", "least_change_taken_as_resolved": "0.45 eV"}, "hole barrier": {"bar": "missed, with an error of 0.23 eV in a change of contact in spectra, against 0.20 for predicting no change, though it met the bar in devices and, over all the spectra, for a change of channel", "least_change_taken_as_resolved": "0.45 eV"}}, "failed": {"a barrier's change between two contacts, against spectra": "an error in a change of 0.23 eV, against a bar of 0.40 and 0.20 for predicting no change, though it beat that against devices"}}, "limits": "This is an ideal, clean and static contact to an undoped sheet, unlike a metal that is evaporated straight onto one. The free sheet's edges are moved rigidly, which leaves out the contact's screening of the gap and the mixing of their states. Barriers read from transistors can be far lower. Only pure Fe, Co and Ni have spin, and no charge density wave is looked for, though a contact's free top layer can relax into one. The sheet can shift one thin slab's work function by up to about 0.3 eV.", "definitions": "The electron barrier is the sheet's conduction edge less the Fermi level, and the hole barrier the Fermi level less its valence edge. The spacing is between the two facing planes of atoms. The work of separation parts the two without letting either relax.", "free_sheet": {"structure": "1T", "lattice_A": [3.684, 3.684], "ionisation_energy_eV": 5.874, "electron_affinity_eV": 4.133}, "values": {"electron_barrier_eV": 0.832, "hole_barrier_eV": 0.91, "work_function_of_slab_underside_eV": 5.175, "vacuum_level_change_on_adding_sheet_eV": -0.24, "rigid_work_of_separation_J_per_m2": 0.386, "spacing_between_outer_planes_A": 3.079}, "cells": [{"contact_thickness": "2 layers", "contact_strains": [-0.0218, -0.0218], "area_A2": 152.83, "weight": 0.2, "values": {"electron_barrier_eV": 0.845, "hole_barrier_eV": 0.896, "work_function_of_slab_underside_eV": 5.173, "vacuum_level_change_on_adding_sheet_eV": -0.213, "rigid_work_of_separation_J_per_m2": 0.344, "spacing_between_outer_planes_A": 3.15}, "largest_force_eV_per_A": 0.018, "structure_from_learned_potential": {"cell_A": [[-3.684, 12.763, 0.0], [-9.211, -9.572, 0.0], [0.0, 0.0, 28.406]], "symbols": ["Pt", "Se", "Se", "Pt", "Se", "Se", "Pt", "Se", "Se", "Pt", "Se", "Se", "Pt", "Se", "Se", "Pt", "Se", "Se", "Pt", "Se", "Se", "Pt", "Se", "Se", "Pt", "Se", "Se", "Pt", "Se", "Se", "Pt", "Se", "Se", "Pt", "Se", "Se", "Pt", "Se", "Se", "Te", "Te", "Te", "Te", "Te", "Te", "Te", "Te", "Te", "Te", "Te", "Te", "Rh", "Rh", "Rh", "Rh", "Rh", "Rh", "Rh", "Rh", "Rh", "Rh", "Rh", "Rh", "Te", "Te", "Te", "Te", "Te", "Te", "Te", "Te", "Te", "Te", "Te", "Te", "Te", "Te", "Te", "Te", "Te", "Te", "Te", "Te", "Te", "Te", "Te", "Te", "Rh", "Rh", "Rh", "Rh", "Rh", "Rh", "Rh", "Rh", "Rh", "Rh", "Rh", "Rh", "Te", "Te", "Te", "Te", "Te", "Te", "Te", "Te", "Te", "Te", "Te", "Te"], "positions_A": [[-15.562, -0.535, 19.99], [-15.545, 1.577, 21.363], [-13.7, 0.566, 18.721], [-17.389, 2.636, 20.033], [-17.39, 4.75, 21.393], [-15.548, 3.724, 18.71], [-19.235, 5.816, 20.049], [-19.268, 7.959, 21.354], [-17.404, 6.885, 18.708], [-13.705, 2.672, 20.054], [-13.708, 4.807, 21.39], [-11.852, 3.721, 18.724], [-15.565, 5.839, 20.053], [-15.6, 7.963, 21.393], [-13.747, 6.91, 18.709], [-17.424, 9.025, 20.028], [-17.442, 11.154, 21.364], [-15.588, 10.114, 18.736], [-11.877, 5.856, 20.021], [-11.878, 7.978, 21.356], [-10.046, 6.893, 18.655], [-13.748, 9.029, 20.055], [-13.739, 11.148, 21.406], [-11.927, 10.084, 18.721], [-15.574, 12.231, 20.072], [-15.554, 14.374, 21.401], [-13.716, 13.279, 18.775], [-8.189, 5.837, 19.979], [-8.193, 7.963, 21.308], [-6.34, 6.91, 18.66], [-10.039, 9.024, 19.988], [-10.01, 11.123, 21.366], [-8.201, 10.105, 18.666], [-11.875, 12.201, 20.072], [-11.861, 14.335, 21.399], [-10.037, 13.252, 18.731], [-13.702, 15.419, 20.06], [-13.706, 17.573, 21.352], [-11.848, 16.438, 18.706], [-0.068, -0.014, 15.53], [-1.772, 6.349, 15.518], [-2.75, 2.671, 15.557], [-3.681, -1.035, 15.57], [-4.591, -4.773, 15.639], [-4.595, 8.983, 15.556], [-5.508, 5.319, 15.577], [-6.438, 1.684, 15.527], [-7.305, -2.064, 15.551], [-8.281, -5.838, 15.576], [-9.271, 4.295, 15.57], [-10.138, 0.551, 15.469], [-2.195, 0.551, 14.061], [-3.946, 6.871, 14.106], [-4.872, 3.237, 14.069], [-5.805, -0.451, 14.096], [-6.723, -4.24, 14.159], [-6.761, 9.575, 14.153], [-7.675, 5.87, 14.166], [-8.606, 2.196, 14.101], [-9.464, -1.596, 14.095], [-10.401, -5.358, 14.069], [-11.418, 4.787, 14.109], [-12.329, 1.044, 14.096], [-5.258, 11.166, 12.659], [-3.324, 4.792, 12.619], [-4.306, 1.12, 12.605], [-5.211, -2.623, 12.703], [-9.829, 6.391, 12.714], [-6.126, 7.449, 12.712], [-7.052, 3.779, 12.672], [-7.969, 0.059, 12.668], [-8.856, -3.728, 12.67], [-9.84, -7.464, 12.61], [-10.782, 2.667, 12.671], [-11.641, -1.074, 12.67], [0.0, 0.0, 9.902], [-1.842, 6.382, 9.902], [-2.763, 2.659, 9.902], [-3.684, -1.064, 9.902], [-4.606, -4.786, 9.902], [-4.606, 9.041, 9.902], [-5.527, 5.318, 9.902], [-6.448, 1.595, 9.902], [-7.369, -2.127, 9.902], [-8.29, -5.85, 9.902], [-9.211, 4.254, 9.902], [-10.132, 0.532, 9.902], [-2.149, 0.532, 8.477], [-3.992, 6.913, 8.477], [-4.913, 3.191, 8.477], [-5.834, -0.532, 8.477], [-6.755, -4.254, 8.477], [-6.755, 9.572, 8.477], [-7.676, 5.85, 8.477], [-8.597, 2.127, 8.477], [-9.518, -1.595, 8.477], [-10.439, -5.318, 8.477], [-11.36, 4.786, 8.477], [-12.282, 1.064, 8.477], [-5.22, 11.168, 7.0], [-3.377, 4.786, 7.0], [-4.298, 1.064, 7.0], [-5.22, -2.659, 7.0], [-9.825, 6.382, 7.0], [-6.141, 7.445, 7.0], [-7.062, 3.723, 7.0], [-7.983, 0.0, 7.0], [-8.904, -3.723, 7.0], [-9.825, -7.445, 7.0], [-10.746, 2.659, 7.0], [-11.667, -1.064, 7.0]]}, "structure_after_dft": {"cell_A": [[-3.684, 12.763, 0.0], [-9.211, -9.572, 0.0], [0.0, 0.0, 28.406]], "symbols": ["Pt", "Se", "Se", "Pt", "Se", "Se", "Pt", "Se", "Se", "Pt", "Se", "Se", "Pt", "Se", "Se", "Pt", "Se", "Se", "Pt", "Se", "Se", "Pt", "Se", "Se", "Pt", "Se", "Se", "Pt", "Se", "Se", "Pt", "Se", "Se", "Pt", "Se", "Se", "Pt", "Se", "Se", "Te", "Te", "Te", "Te", "Te", "Te", "Te", "Te", "Te", "Te", "Te", "Te", "Rh", "Rh", "Rh", "Rh", "Rh", "Rh", "Rh", "Rh", "Rh", "Rh", "Rh", "Rh", "Te", "Te", "Te", "Te", "Te", "Te", "Te", "Te", "Te", "Te", "Te", "Te", "Te", "Te", "Te", "Te", "Te", "Te", "Te", "Te", "Te", "Te", "Te", "Te", "Rh", "Rh", "Rh", "Rh", "Rh", "Rh", "Rh", "Rh", "Rh", "Rh", "Rh", "Rh", "Te", "Te", "Te", "Te", "Te", "Te", "Te", "Te", "Te", "Te", "Te", "Te"], "positions_A": [[-15.565, -0.539, 19.944], [-15.552, 1.569, 21.32], [-13.697, 0.563, 18.689], [-17.392, 2.633, 19.998], [-17.395, 4.745, 21.362], [-15.548, 3.724, 18.691], [-19.239, 5.815, 20.019], [-19.271, 7.963, 21.305], [-17.404, 6.877, 18.686], [-13.71, 2.668, 20.027], [-13.706, 4.804, 21.359], [-11.86, 3.714, 18.698], [-15.569, 5.836, 20.03], [-15.605, 7.964, 21.358], [-13.753, 6.908, 18.688], [-17.426, 9.022, 19.989], [-17.449, 11.153, 21.316], [-15.583, 10.111, 18.708], [-11.88, 5.853, 19.985], [-11.874, 7.974, 21.311], [-10.051, 6.888, 18.611], [-13.749, 9.026, 20.026], [-13.74, 11.145, 21.37], [-11.93, 10.088, 18.689], [-15.576, 12.228, 20.044], [-15.557, 14.372, 21.367], [-13.718, 13.278, 18.751], [-8.192, 5.835, 19.93], [-8.195, 7.959, 21.247], [-6.338, 6.905, 18.614], [-10.042, 9.021, 19.942], [-10.013, 11.114, 21.32], [-8.202, 10.106, 18.624], [-11.878, 12.2, 20.044], [-11.864, 14.334, 21.363], [-10.04, 13.252, 18.707], [-13.708, 15.418, 20.032], [-13.703, 17.575, 21.304], [-11.854, 16.43, 18.672], [-0.099, -0.007, 15.502], [-1.784, 6.307, 15.49], [-2.757, 2.656, 15.551], [-3.66, -1.035, 15.555], [-4.597, -4.783, 15.603], [-4.596, 8.957, 15.527], [-5.523, 5.276, 15.56], [-6.423, 1.679, 15.5], [-7.299, -2.059, 15.519], [-8.305, -5.832, 15.562], [-9.303, 4.284, 15.539], [-10.147, 0.537, 15.441], [-2.216, 0.567, 14.036], [-3.966, 6.837, 14.111], [-4.851, 3.222, 14.05], [-5.78, -0.457, 14.095], [-6.74, -4.247, 14.168], [-6.76, 9.575, 14.162], [-7.683, 5.849, 14.177], [-8.6, 2.185, 14.112], [-9.478, -1.619, 14.11], [-10.419, -5.398, 14.05], [-11.446, 4.801, 14.107], [-12.343, 1.049, 14.106], [-5.265, 11.169, 12.669], [-3.327, 4.782, 12.603], [-4.318, 1.107, 12.577], [-5.217, -2.641, 12.718], [-9.836, 6.38, 12.729], [-6.138, 7.437, 12.731], [-7.043, 3.757, 12.684], [-7.97, 0.029, 12.704], [-8.878, -3.752, 12.684], [-9.848, -7.486, 12.582], [-10.779, 2.665, 12.704], [-11.663, -1.085, 12.708], [0.0, 0.0, 9.923], [-1.842, 6.382, 9.923], [-2.763, 2.659, 9.923], [-3.684, -1.064, 9.923], [-4.606, -4.786, 9.923], [-4.606, 9.041, 9.923], [-5.527, 5.318, 9.923], [-6.448, 1.595, 9.923], [-7.369, -2.127, 9.923], [-8.29, -5.85, 9.923], [-9.211, 4.254, 9.923], [-10.132, 0.532, 9.923], [-2.149, 0.532, 8.525], [-3.992, 6.913, 8.525], [-4.913, 3.191, 8.525], [-5.834, -0.532, 8.525], [-6.755, -4.254, 8.525], [-6.755, 9.572, 8.525], [-7.676, 5.85, 8.525], [-8.597, 2.127, 8.525], [-9.518, -1.595, 8.525], [-10.439, -5.318, 8.525], [-11.36, 4.786, 8.525], [-12.282, 1.064, 8.525], [-5.22, 11.168, 7.043], [-3.377, 4.786, 7.043], [-4.298, 1.064, 7.043], [-5.22, -2.659, 7.043], [-9.825, 6.382, 7.043], [-6.141, 7.445, 7.043], [-7.062, 3.723, 7.043], [-7.983, 0.0, 7.043], [-8.904, -3.723, 7.043], [-9.825, -7.445, 7.043], [-10.746, 2.659, 7.043], [-11.667, -1.064, 7.043]]}}, {"contact_thickness": "2 layers", "contact_strains": [0.0442, -0.0333], "area_A2": 188.1, "weight": 0.8, "values": {"electron_barrier_eV": 0.828, "hole_barrier_eV": 0.913, "work_function_of_slab_underside_eV": 5.176, "vacuum_level_change_on_adding_sheet_eV": -0.247, "rigid_work_of_separation_J_per_m2": 0.397, "spacing_between_outer_planes_A": 3.061}, "largest_force_eV_per_A": 0.01, "structure_from_learned_potential": {"cell_A": [[-3.684, 12.763, 0.0], [-14.738, 0.0, 0.0], [0.0, 0.0, 28.022]], "symbols": ["Pt", "Se", "Se", "Pt", "Se", "Se", "Pt", "Se", "Se", "Pt", "Se", "Se", "Pt", "Se", "Se", "Pt", "Se", "Se", "Pt", "Se", "Se", "Pt", "Se", "Se", "Pt", "Se", "Se", "Pt", "Se", "Se", "Pt", "Se", "Se", "Pt", "Se", "Se", "Pt", "Se", "Se", "Pt", "Se", "Se", "Pt", "Se", "Se", "Pt", "Se", "Se", "Te", "Te", "Te", "Te", "Te", "Te", "Te", "Te", "Te", "Te", "Te", "Te", "Te", "Te", "Rh", "Rh", "Rh", "Rh", "Rh", "Rh", "Rh", "Rh", "Rh", "Rh", "Rh", "Rh", "Rh", "Rh", "Te", "Te", "Te", "Te", "Te", "Te", "Te", "Te", "Te", "Te", "Te", "Te", "Te", "Te", "Te", "Te", "Te", "Te", "Te", "Te", "Te", "Te", "Te", "Te", "Te", "Te", "Te", "Te", "Rh", "Rh", "Rh", "Rh", "Rh", "Rh", "Rh", "Rh", "Rh", "Rh", "Rh", "Rh", "Rh", "Rh", "Te", "Te", "Te", "Te", "Te", "Te", "Te", "Te", "Te", "Te", "Te", "Te", "Te", "Te"], "positions_A": [[-29.178, 12.751, 19.636], [-29.202, 14.878, 20.969], [-27.331, 13.783, 18.286], [-31.057, 15.919, 19.639], [-31.072, 18.026, 21.002], [-29.228, 16.985, 18.318], [-32.892, 19.115, 19.654], [-32.878, 21.248, 21.003], [-31.037, 20.189, 18.375], [-34.697, 22.319, 19.647], [-34.703, 24.459, 20.983], [-32.839, 23.386, 18.334], [-25.484, 12.724, 19.62], [-25.496, 14.864, 20.922], [-23.632, 13.746, 18.267], [-27.353, 15.915, 19.606], [-27.338, 18.018, 20.969], [-25.523, 16.966, 18.253], [-29.203, 19.093, 19.677], [-29.178, 21.22, 21.022], [-27.374, 20.144, 18.346], [-31.018, 22.312, 19.688], [-31.017, 24.471, 20.985], [-29.159, 23.331, 18.358], [-21.804, 12.697, 19.616], [-21.836, 14.835, 20.922], [-19.968, 13.761, 18.278], [-23.659, 15.901, 19.56], [-23.646, 18.012, 20.915], [-21.817, 16.984, 18.245], [-25.497, 19.081, 19.613], [-25.456, 21.19, 20.983], [-23.67, 20.168, 18.281], [-27.325, 22.268, 19.676], [-27.324, 24.418, 20.974], [-25.492, 23.309, 18.32], [-18.129, 12.724, 19.629], [-18.172, 14.847, 20.965], [-16.294, 13.799, 18.293], [-19.994, 15.904, 19.596], [-20.008, 18.022, 20.947], [-18.154, 17.0, 18.307], [-21.816, 19.103, 19.593], [-21.789, 21.222, 20.965], [-19.966, 20.212, 18.308], [-23.636, 22.277, 19.635], [-23.64, 24.409, 20.972], [-21.802, 23.362, 18.3], [0.243, -0.119, 15.266], [-2.658, 2.605, 15.239], [-6.627, 1.762, 15.224], [-10.557, 0.802, 15.234], [-1.615, 6.18, 15.21], [-5.528, 5.351, 15.25], [-9.447, 4.472, 15.225], [-13.407, 3.495, 15.224], [-4.501, 8.992, 15.24], [-8.42, 8.134, 15.19], [-12.392, 7.142, 15.143], [-7.418, 11.802, 15.217], [-11.389, 10.859, 15.164], [-15.326, 9.859, 15.206], [-0.43, 2.036, 13.882], [-3.356, 4.734, 13.828], [-7.254, 3.918, 13.823], [-11.176, 2.977, 13.871], [-2.308, 8.355, 13.867], [-6.208, 7.505, 13.86], [-10.135, 6.622, 13.854], [-14.13, 5.632, 13.851], [-5.18, 11.174, 13.9], [-9.132, 10.302, 13.866], [-13.099, 9.323, 13.856], [-4.412, 1.193, 13.837], [-8.347, 0.279, 13.84], [-15.969, 12.059, 13.892], [-2.165, 0.568, 12.509], [-5.076, 3.314, 12.415], [-8.978, 2.43, 12.456], [-12.922, 1.471, 12.526], [-4.023, 6.906, 12.462], [-7.94, 6.064, 12.448], [-11.874, 5.125, 12.485], [-15.86, 4.174, 12.468], [-6.899, 9.69, 12.515], [-10.846, 8.791, 12.49], [-14.814, 7.816, 12.489], [-9.8, 12.453, 12.473], [-13.745, 11.508, 12.5], [-17.698, 10.56, 12.535], [0.0, 0.0, 9.76], [-2.895, 2.735, 9.76], [-6.842, 1.823, 9.76], [-10.79, 0.912, 9.76], [-1.842, 6.382, 9.76], [-5.79, 5.47, 9.76], [-9.738, 4.558, 9.76], [-13.685, 3.647, 9.76], [-4.737, 9.117, 9.76], [-8.685, 8.205, 9.76], [-12.632, 7.293, 9.76], [-7.632, 11.852, 9.76], [-11.58, 10.94, 9.76], [-15.527, 10.028, 9.76], [-0.614, 2.127, 8.402], [-3.509, 4.862, 8.402], [-7.457, 3.95, 8.402], [-11.404, 3.039, 8.402], [-2.456, 8.509, 8.402], [-6.404, 7.597, 8.402], [-10.352, 6.686, 8.402], [-14.299, 5.774, 8.402], [-5.351, 11.244, 8.402], [-9.299, 10.332, 8.402], [-13.246, 9.42, 8.402], [-4.562, 1.216, 8.402], [-8.509, 0.304, 8.402], [-16.141, 12.156, 8.402], [-2.281, 0.608, 7.0], [-5.176, 3.343, 7.0], [-9.123, 2.431, 7.0], [-13.071, 1.519, 7.0], [-4.123, 6.989, 7.0], [-8.071, 6.078, 7.0], [-12.018, 5.166, 7.0], [-15.966, 4.254, 7.0], [-7.018, 9.724, 7.0], [-10.966, 8.813, 7.0], [-14.913, 7.901, 7.0], [-9.913, 12.459, 7.0], [-13.86, 11.548, 7.0], [-17.808, 10.636, 7.0]]}, "structure_after_dft": {"cell_A": [[-3.684, 12.763, 0.0], [-14.738, 0.0, 0.0], [0.0, 0.0, 28.022]], "symbols": ["Pt", "Se", "Se", "Pt", "Se", "Se", "Pt", "Se", "Se", "Pt", "Se", "Se", "Pt", "Se", "Se", "Pt", "Se", "Se", "Pt", "Se", "Se", "Pt", "Se", "Se", "Pt", "Se", "Se", "Pt", "Se", "Se", "Pt", "Se", "Se", "Pt", "Se", "Se", "Pt", "Se", "Se", "Pt", "Se", "Se", "Pt", "Se", "Se", "Pt", "Se", "Se", "Te", "Te", "Te", "Te", "Te", "Te", "Te", "Te", "Te", "Te", "Te", "Te", "Te", "Te", "Rh", "Rh", "Rh", "Rh", "Rh", "Rh", "Rh", "Rh", "Rh", "Rh", "Rh", "Rh", "Rh", "Rh", "Te", "Te", "Te", "Te", "Te", "Te", "Te", "Te", "Te", "Te", "Te", "Te", "Te", "Te", "Te", "Te", "Te", "Te", "Te", "Te", "Te", "Te", "Te", "Te", "Te", "Te", "Te", "Te", "Rh", "Rh", "Rh", "Rh", "Rh", "Rh", "Rh", "Rh", "Rh", "Rh", "Rh", "Rh", "Rh", "Rh", "Te", "Te", "Te", "Te", "Te", "Te", "Te", "Te", "Te", "Te", "Te", "Te", "Te", "Te"], "positions_A": [[-29.18, 12.758, 19.587], [-29.206, 14.885, 20.905], [-27.336, 13.785, 18.229], [-31.067, 15.92, 19.586], [-31.079, 18.021, 20.95], [-29.239, 16.993, 18.265], [-32.896, 19.114, 19.614], [-32.876, 21.251, 20.961], [-31.041, 20.193, 18.348], [-34.692, 22.321, 19.606], [-34.704, 24.468, 20.929], [-32.833, 23.387, 18.301], [-25.486, 12.725, 19.565], [-25.497, 14.869, 20.842], [-23.638, 13.735, 18.2], [-27.358, 15.919, 19.54], [-27.336, 18.017, 20.901], [-25.526, 16.968, 18.181], [-29.209, 19.09, 19.636], [-29.174, 21.217, 20.975], [-27.378, 20.141, 18.299], [-31.018, 22.315, 19.656], [-31.016, 24.481, 20.933], [-29.164, 23.325, 18.32], [-21.808, 12.688, 19.55], [-21.841, 14.828, 20.84], [-19.97, 13.75, 18.213], [-23.661, 15.898, 19.485], [-23.644, 18.008, 20.832], [-21.814, 16.982, 18.173], [-25.496, 19.077, 19.547], [-25.45, 21.183, 20.915], [-23.66, 20.164, 18.216], [-27.324, 22.261, 19.627], [-27.322, 24.414, 20.91], [-25.493, 23.295, 18.265], [-18.133, 12.72, 19.571], [-18.184, 14.842, 20.898], [-16.297, 13.8, 18.242], [-20.002, 15.899, 19.528], [-20.014, 18.013, 20.88], [-18.158, 17.003, 18.254], [-21.813, 19.101, 19.53], [-21.787, 21.22, 20.902], [-19.956, 20.215, 18.263], [-23.632, 22.27, 19.575], [-23.641, 24.402, 20.904], [-21.79, 23.357, 18.249], [0.24, -0.134, 15.242], [-2.646, 2.602, 15.218], [-6.626, 1.75, 15.187], [-10.56, 0.782, 15.208], [-1.603, 6.177, 15.189], [-5.518, 5.342, 15.214], [-9.436, 4.454, 15.191], [-13.395, 3.482, 15.203], [-4.503, 8.98, 15.213], [-8.418, 8.122, 15.158], [-12.381, 7.134, 15.126], [-7.418, 11.793, 15.189], [-11.39, 10.845, 15.133], [-15.331, 9.846, 15.188], [-0.428, 2.027, 13.899], [-3.344, 4.733, 13.84], [-7.251, 3.91, 13.825], [-11.18, 2.96, 13.88], [-2.31, 8.35, 13.878], [-6.213, 7.493, 13.862], [-10.141, 6.606, 13.863], [-14.124, 5.625, 13.872], [-5.187, 11.164, 13.909], [-9.139, 10.287, 13.876], [-13.106, 9.309, 13.874], [-4.407, 1.186, 13.854], [-8.353, 0.264, 13.854], [-15.979, 12.046, 13.906], [-2.17, 0.563, 12.514], [-5.073, 3.311, 12.424], [-8.984, 2.418, 12.46], [-12.934, 1.458, 12.527], [-4.031, 6.9, 12.467], [-7.955, 6.051, 12.45], [-11.885, 5.11, 12.492], [-15.858, 4.169, 12.479], [-6.913, 9.68, 12.514], [-10.861, 8.776, 12.496], [-14.827, 7.806, 12.499], [-9.805, 12.447, 12.481], [-13.761, 11.496, 12.505], [-17.716, 10.551, 12.533], [0.0, 0.0, 9.815], [-2.895, 2.735, 9.815], [-6.842, 1.823, 9.815], [-10.79, 0.912, 9.815], [-1.842, 6.382, 9.815], [-5.79, 5.47, 9.815], [-9.738, 4.558, 9.815], [-13.685, 3.647, 9.815], [-4.737, 9.117, 9.815], [-8.685, 8.205, 9.815], [-12.632, 7.293, 9.815], [-7.632, 11.852, 9.815], [-11.58, 10.94, 9.815], [-15.527, 10.028, 9.815], [-0.614, 2.127, 8.471], [-3.509, 4.862, 8.471], [-7.457, 3.95, 8.471], [-11.404, 3.039, 8.471], [-2.456, 8.509, 8.471], [-6.404, 7.597, 8.471], [-10.352, 6.686, 8.471], [-14.299, 5.774, 8.471], [-5.351, 11.244, 8.471], [-9.299, 10.332, 8.471], [-13.246, 9.42, 8.471], [-4.562, 1.216, 8.471], [-8.509, 0.304, 8.471], [-16.141, 12.156, 8.471], [-2.281, 0.608, 7.071], [-5.176, 3.343, 7.071], [-9.123, 2.431, 7.071], [-13.071, 1.519, 7.071], [-4.123, 6.989, 7.071], [-8.071, 6.078, 7.071], [-12.018, 5.166, 7.071], [-15.966, 4.254, 7.071], [-7.018, 9.724, 7.071], [-10.966, 8.813, 7.071], [-14.913, 7.901, 7.071], [-9.913, 12.459, 7.071], [-13.86, 11.548, 7.071], [-17.808, 10.636, 7.071]]}}], "notes_on_the_results": {"notes": ["in the first cell, the contact's top layer has distorted, by up to 0.11 Å, as in a charge density wave that fits this cell or by the sheet's pull, while the slab's bottom was held flat, so the barriers and the step in the vacuum level include any change that this makes in the contact", "in the second cell, the contact's top layer has distorted, by up to 0.08 Å, as in a charge density wave that fits this cell or by the sheet's pull, while the slab's bottom was held flat, so the barriers and the step in the vacuum level include any change that this makes in the contact"]}, "run_times": ["starting structure from the learned potential PET-MAD, 2 runs (111 to 132 atoms): 38 to 40 s each on 16 vCPUs (AMD EPYC).", "r²SCAN+rVV10 relaxation in our DFT code, 2 runs (111 to 132 atoms): 461 to 659 s each on 60 vCPUs (AMD EPYC).", "r²SCAN+rVV10 single point in our DFT code, 2 runs (111 to 132 atoms): 217 to 251 s each on 60 vCPUs (AMD EPYC).", "r²SCAN+rVV10 single points on the whole and its two parts in our DFT code, 2 runs (111 to 132 atoms): 255 to 330 s each on 60 vCPUs (AMD EPYC)."]}